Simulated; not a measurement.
{"formula": "Y2MnFe", "space_group": "R3m", "property": "magnetocrystalline anisotropy and orbital moments", "method": {"name": "r²SCAN with spin–orbit coupling, in the projected form, by second variation, summed by tetrahedra", "program": "dft", "known_error": "On 20 ferromagnetic metals in our tests, given their measured structures and orders, it had the measured easy direction for 16 and the anisotropy constant within a factor of two for 10, but another order can reverse its sign. r²SCAN has no unique form for spins that can tilt. On 60 random magnets with small cells, in the DFT code but with smearing, older PAW data and coarser k-meshes, the spin–orbit part in its multicollinear form, which we trust less, differed from the projected form's by a median of 21%, and had the other sign for 6. In the projected form, second variation came within 10% of self-consistent runs for 56 of the 58 of those that had both."}, "notes": ["The anisotropy is for 0 K, and includes the dipolar energy. We haven't tested the orbital moments against measurements.", "An element's sites are numbered as they come in the structure.", "The remaining notes are on the crystal's structure and ground state.", "r²SCAN puts the magnetic metals Cr, Fe and Co too low in energy beside many of their compounds, so one that has been made can seem unstable, most of all where that element is among its competing phases.", "r²SCAN+rVV10 can give a metal moments that are too large, or that the real one lacks, and can choose the wrong order."], "caution": "Some of these results are doubtful; see the notes after them.", "structure": {"cell": {"a": 3.887, "c": 21.746}, "sites": [["Y", "3a", 0, 0, 0], ["Y", "3a", 0, 0, 0.1892], ["Mn", "3a", 0, 0, 0.4258], ["Fe", "3a", 0, 0, 0.7654]], "relaxed_in": "r²SCAN+rVV10", "starting_structure": "a calculated one from the Alexandria database"}, "values": {"anisotropy_constant_MJ_per_m3": 0.051, "anisotropy_energy_meV_per_magnetic_atom": 0.015, "easy_axis": "c", "direction_is_clear_of_the_k_point_error": false, "spin_magnetisation_T": 0.06, "orbital_moments_μB": {"spins along c": {"Y1": -0.008, "Y2": -0.003, "Mn": 0.002, "Fe": 0.027}, "spins along a": {"Y1": -0.002, "Y2": -0.001, "Mn": 0.011, "Fe": 0.054}}}, "ground_state": {"method": "r²SCAN+rVV10", "program": "dft", "energy_above_hull_meV_per_atom": 219, "magnetic_order": "ferrimagnetic", "kind_of_order_is_decided_in_this_method": false}, "notes_on_the_results": {"notes": ["In the calculated order, spins are opposed in all of the Fe–Mn pairs at 2.25 Å. The real crystal's pattern can be another.", "Spin–orbit coupling is added to the collinear state by second variation. In r²SCAN the spin moments within atomic spheres are Y1 −0.12, Y2 0.04, Mn 2.55, Fe −2.00 μB. The magnetic atoms are taken to be those of Mn and Fe.", "The easy axis comes out as c. Spins at right angles to it, along a, cost 0.0151 meV per magnetic atom more, so K = 0.051 MJ/m³, to within about 0.033 from the k-points and how they are summed. K is too near its error, so which direction is easier isn't settled.", "In meV per magnetic atom, the energy along a less that along c is made of −0.032 from spin–orbit coupling in second variation with smearing, +0.003 from removing the smearing and +0.044 from the dipolar fields between the atoms (without a sample's shape). Half the change in each element's spin–orbit energy is Y +0.030, Mn +0.069, Fe −0.131. That splits what two elements cause together equally between them, and would add up to the first part if second order were exact.", "Orbital moments are means over a site's atoms, projected on orthogonalised (Löwdin) atomic orbitals, in second variation, and positive where parallel to the atom's spin.", "The anisotropy field 2|K|/M would be 1.99 T and the hardness 3.93, but no field, magnetic hardness or energy product is given as a value, since K's sign isn't settled.", "The elements' parts nearly cancel, so second variation may be far off a self-consistent result.", "The dipolar part is summed over the spin density of the run without spin–orbit coupling. It leaves out each atom's field on itself, taking an atom to be all the points that lie nearest to it. With touching spheres as the atoms, it would be +0.053 meV per magnetic atom, in place of +0.044.", "In its projected form, r²SCAN sees the spin density only along the direction that is being tested, so a tilt of the spins away from that direction has no exchange field.", "The finest k-mesh has 3,200 points. The directions' energies are summed on it by tetrahedra, which have no smearing but converge more slowly with the k-mesh. The density, the spin and orbital moments and the elements' shares have a Gaussian smearing of 0.1 eV. The PAW data and the cutoff, of 561 eV, are the defaults of the DFT code.", "The remaining notes are on the crystal's structure and ground state.", "The magnetic order is undecided, since the lowest states are too close to rank with confidence."]}, "run_times": {"this_property": ["r²SCAN single point (4 atoms, 400 k-points, spin-polarised): 27 s on 4 vCPUs (Intel Xeon).", "NumPy and SciPy, dipolar sum over the spin density: 2 s on 4 vCPUs (Intel Xeon).", "r²SCAN single point with force-theorem magnetic anisotropy, continued from the converged state (4 atoms, 400 k-points, 3,200-point k-mesh for the non-self-consistent bands, spin-polarised): 2.6 min on 4 vCPUs (Intel Xeon).", "Together these used 13 vCPU-minutes."]}}